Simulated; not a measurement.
{"formula": "Hf3Zn2", "space_group": "P4/mmm", "property": "relaxed structure and formation energy", "method": {"name": "r²SCAN", "program": "dft", "known_error": "On alloys and other crystals with few anions or none in our tests, it missed measured formation enthalpies by 0.05 eV per atom and volumes by 1.5% on average. Its competing phases and elements may have used any of our builds. Put on one zero, their energies agreed within 0.13 meV per atom in nine of ten, but about one magnetic run in fifty ended in another state."}, "notes": ["A learned potential took the relaxation's first steps, and DFT finished it. No distortion of lower symmetry was looked for, except any that an order of spins or orbitals brings, so the crystal may be unstable against one.", "The values with spin–orbit coupling rest on a further run, with no atom moved. All the others leave it out.", "The hull is built from a list of measured and predicted phases of these elements, in the same method. Most of those were relaxed by a learned potential and then loosely by DFT, which in a few left the potential's cell as it was.", "In our tests the cohesive energies of 22 transition metals missed by 0.4 eV per atom on average, and a compound carries its elements' errors in proportion.", "The states at the Fermi level are averaged over about 0.1 eV.", "A label such as Hf1 counts that element's sites, in the structure's order.", "The formation energy is relative to hcp Hf and hcp Zn.", "Our list of phases has no other structure of this formula, so none was compared."], "structure": {"cell": {"a": 3.254, "c": 17.603}, "sites": [["Hf", "1a", 0, 0, 0], ["Hf", "1d", 0.5, 0.5, 0.5], ["Hf", "2g", 0, 0, 0.1887], ["Hf", "2g", 0, 0, 0.3811], ["Zn", "2h", 0.5, 0.5, 0.094], ["Zn", "2h", 0.5, 0.5, 0.2833]], "relaxed_in": "r²SCAN", "before_relaxation": {"source": "a calculated one from the Alexandria database", "space_group": "P4/mmm", "cell": {"a": 3.276, "c": 17.665}, "sites": [["Hf", "1a", 0, 0, 0], ["Hf", "1d", 0.5, 0.5, 0.5], ["Hf", "2g", 0, 0, 0.1892], ["Hf", "2g", 0, 0, 0.3823], ["Zn", "2h", 0.5, 0.5, 0.0943], ["Zn", "2h", 0.5, 0.5, 0.2841]]}}, "values": {"formation_energy_eV_per_atom": -0.185, "energy_above_hull_meV_per_atom": 34, "cohesive_energy_eV_per_atom": 4.59, "band_gap_eV": 0.0, "states_at_fermi_level_per_eV_per_atom": 0.5, "unenhanced_sommerfeld_coefficient_mJ_per_K2_per_mol_of_atoms": 1.17, "density_g_per_cm3": 11.87, "volume_Å3_per_atom": 18.64, "magnetic_order": "none", "formation_energy_with_spin_orbit_eV_per_atom": -0.186, "band_gap_with_spin_orbit_eV": 0.0, "states_at_fermi_level_with_spin_orbit_per_eV_per_atom": 0.5, "dimensions_of_bonding": 3, "is_polar": false, "nearest_neighbours_Å": {"Hf–Zn": 2.83, "Hf–Hf": 3.11}, "neighbours": {"Hf1": "8 Zn at 2.83 Å and 6 Hf (4 at 3.25 and 2 at 3.32 Å)", "Hf2": "12 Hf (8 at 3.11 and 4 at 3.25 Å) [cuboctahedron]", "Hf3": "8 Zn at 2.84 Å and 6 Hf (4 at 3.25, 1 at 3.32 and 1 at 3.39 Å)", "Hf4": "4 Zn at 2.87 Å and 9 Hf (4 at 3.11, 4 at 3.25 and 1 at 3.39 Å)", "Zn1": "8 Hf (4 at 2.83 and 4 at 2.84 Å) and 6 Zn (4 at 3.25, 1 at 3.31 and 1 at 3.33 Å)", "Zn2": "8 Hf (4 at 2.84 and 4 at 2.87 Å) and 5 Zn (4 at 3.25 and 1 at 3.33 Å)"}, "lowest_mixture_of_other_formulas": [{"formula": "Hf2Zn", "space_group": "I4/mmm", "share_of_atoms": 0.675, "formation_energy_eV_per_atom": -0.202, "structure_is_from": "the Materials Project"}, {"formula": "Hf6Zn7", "space_group": "R-3m", "share_of_atoms": 0.325, "formation_energy_eV_per_atom": -0.256, "structure_is_from": "OQMD"}], "energy_above_that_mixture_meV_per_atom": 34}, "notes_on_the_results": {"notes": ["The relaxed crystal is itself among the listed phases, one from Alexandria.", "No lower state came from starting with parallel or opposed spins."]}, "run_times": {"relaxation_and_ground_state": ["The learned potential PET-MAD, first guess at the structure, which DFT may not use (10 atoms): 10 s on 4 vCPUs (Intel Xeon).", "r²SCAN single point, 11 runs: from 10 s (10 atoms, 196 k-points, light settings) to 66 s (20 atoms, 81 k-points, spin-polarised, light settings) on 4 vCPUs (Intel Xeon), summing to 5.5 min.", "r²SCAN single point, 2 runs (20 atoms, spin-polarised, light settings): 12 s (128 k-points) and 26 s (98 k-points) on 16 vCPUs (AMD EPYC).", "r²SCAN relaxation (10 atoms, 256 k-points, 4 steps): 10 s on 16 vCPUs (AMD EPYC).", "r²SCAN single point with band energies (10 atoms, 288 k-points, bands at 141 k-points): 9 s on 16 vCPUs (AMD EPYC).", "r²SCAN single point with density of states (10 atoms, 98 k-points, 784-point k-mesh for the density of states): 22 s on 4 vCPUs (Intel Xeon).", "r²SCAN+SOC single point with density of states (10 atoms, 98 k-points, 784-point k-mesh for the density of states): 23 s on 16 vCPUs (AMD EPYC).", "Together these used 46 vCPU-minutes."]}}